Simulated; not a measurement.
{"formula": "Pt2AlSn4", "space_group": "R-3m", "property": "plasma frequency and Fermi velocity", "method": {"name": "r²SCAN", "program": "The DFT code and BoltzTraP2 26.3.1", "known_error": "In our tests on 28 metals, its plasma frequencies missed the measured ones by 13% in the median and were mostly too high, most of all in the magnets Fe and FeSn, at 1.7 and 2.6 times the measured."}, "notes": ["BoltzTraP2 interpolated the bands from 396 irreducible k-points. The sums over the Fermi surface are at 300 K, without spin–orbit coupling. The plasma frequency is Drude's, unscreened. All electrons are taken to have one mean free path λ, which isn't calculated. Correlations that make electrons heavier are left out.", "The remaining notes are on the crystal's structure and ground state.", "r²SCAN puts grey tin, the reference for Sn, about 0.1 eV per atom too far below white tin, the metal (against the real difference in Mehl et al., arXiv:2010.07168). So a metal's formation energy can be about 0.1 eV too high for each Sn atom, as our fit to measured intermetallics also finds, with a wide scatter. That changes its energy above the hull only where elemental Sn is a competing phase."], "values": {"plasma_frequency_eV": 4.32, "rms_fermi_velocity_1e5_m_per_s": 8.3, "resistivity_times_mean_free_path_1e-16_ohm_m2": 23.3, "lowest_plasma_frequency_eV": 3.66, "highest_plasma_frequency_eV": 4.62, "resistivity_times_mean_free_path_along_best_axis_1e-16_ohm_m2": 20.6, "resistivity_times_mean_free_path_along_worst_axis_1e-16_ohm_m2": 31.2}, "structure": {"cell": {"a": 4.504, "c": 26.17}, "sites": [["Pt", "6c", 0, 0, 0.0961], ["Al", "3a", 0, 0, 0], ["Sn", "6c", 0, 0, 0.203], ["Sn", "6c", 0, 0, 0.3852]], "relaxed_in": "r²SCAN", "starting_structure": "a calculated one from the Alexandria database"}, "ground_state": {"method": "r²SCAN", "program": "dft", "energy_above_hull_meV_per_atom": 87, "magnetic_order": "none"}, "notes_on_the_results": {"notes": ["The plasma frequency is 4.62 eV in the ab plane and 3.66 along c, with a root mean square of 4.32. On their own k-mesh, these sums have 0.23 states per eV and atom at the Fermi level.", "The resistivity times λ is 20.6 × 10⁻¹⁶ Ω m² in the ab plane and 31.2 along c, with a harmonic mean of 23.3."]}, "run_times": {"this_property": ["r²SCAN single point with band energies, 2 runs (7 atoms, 338 k-points): 8 s (bands at 58 k-points) and 12 s (bands at 144 k-points) on 4 vCPUs (AMD EPYC).", "r²SCAN single point with band energies, 3 runs (7 atoms, 338 k-points): from 9 s to 15 s (both of those: bands at 320 k-points) on 16 vCPUs, summing to 36 s.", "BoltzTraP2, band interpolation and Boltzmann transport, 3 runs (7 atoms, 6 bands): from 9 s (58 irreducible k-points) to 11 s (144 irreducible k-points) on 4 vCPUs (AMD EPYC), summing to 30 s.", "Together these used 13 vCPU-minutes."]}}